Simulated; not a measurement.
{"material": "amorphous Ta₂Zr₂O₉ on InAlAs₂", "family": "amorphous insulators on silicon, germanium and other cubic channels", "design": {"channel": "InAlAs2", "host": "Ta", "guest": "Zr", "share": 0.5, "nitrogen": 0}, "what": "band alignment of amorphous Ta₂Zr₂O₉ and InAlAs₂(001), as the mean of 10 stacks", "method": "A stack is periodic, with two abrupt interfaces on InAlAs₂(001), and has no native oxide, interlayer, hydrogen or fixed charge. Both of the channel's faces end in Al and In. The insulator has just enough extra anions to take the electrons of the faces' cut bonds. The channel is an unstrained, ordered cell of eight atoms, and not a random alloy. The insulator was melted and quenched between the faces by the learned potential PET-MAD, with every mass set to 25 u, under restraints that keep the channel whole, its back bonds free of anions, the anions apart and the film unpolarised. Then r²SCAN relaxed it for up to about eight steps at one k-point, with the channel's inner planes held, and lined up the two sides by the potentials at their atoms. The insulator's edges are medians over 6 cells of the glass alone, which PET-MAD quenched and r²SCAN relaxed. They are from PBE0 with 1/ε∞ of exact exchange, in one snapshot of PET-MAD's zero-point and 300 K vibrations. The channel's edges are HSE06's at r²SCAN's lattice, with the valence edge raised as spin–orbit coupling raises r²SCAN's. The code is our DFT code, but for the channel's lattice and spin–orbit shift and the glass's ε∞, which are VASP's. The optical permittivity is from r²SCAN in VASP.", "check_against_measurements": {"summary": "This method failed its check, against internal photoemission from one group on 12 channels and photoemission from seven groups on silicon. Between channels, a change in the insulator's conduction edge over the channel's valence edge was 0.68 eV off (root mean square), where 0.5 was allowed and predicting no change gives 0.70. A change of insulator was 0.69 eV off for electrons, against 0.64, and 0.87 for holes, against 0.92. Without silica, both were about twice as far off as predicting no change. Against internal photoemission, the conduction edges of insulators other than silica lay 0.5 eV too low on silicon, on average, and 0.5 eV too high on germanium. Barriers for holes were 0.7 eV too high on average, and Al₂O₃'s and HfO₂'s on silicon 0.9 to 2.3 eV too high. Nine of the alloy channels weren't compared, SiGe among them. The channel's gap, which the barrier for electrons subtracts, is unchecked, as are the density, the permittivity and the bonds.", "properties": {}}, "caveats": ["The potential feels no long-range field, and it sets where the ions near the interface end up, and so the interface's dipole. Melting eight pairs again in r²SCAN moved their mean barriers by up to 0.7 eV, and the standard errors leave that out.", "A stack has a gap if r²SCAN gives it over 0.3 eV at its one k-point. The others are averaged in, and the mean is unsound if they are the majority.", "By our own rule, a cell is partly crystallised if its cations' strongest Bragg peak is over half a perfect crystal's. Glassy ones have 0.15 to 0.4 of it, and some lie between.", "The hybrid's gaps of these glasses can miss those of real films by about 2 eV either way. Silica's is 9.9 eV against a measured 8.9 (Afanas'ev and Stesmans, 2000)."], "percent_of_stacks_with_a_gap": 100.0, "channel_gap_ev": 1.361, "values": {"electron_barrier_ev": 1.15, "hole_barrier_ev": 3.04, "insulator_gap_ev": 5.551, "density_g_cm3": 6.254, "optical_permittivity": 4.12}, "standard_errors_of_sampling": {"electron_barrier_ev": 0.08, "hole_barrier_ev": 0.1, "insulator_gap_ev": 0.079, "density_g_cm3": 0.069, "optical_permittivity": 0.072}, "standard_deviation_between_stacks_ev": 0.23, "with_the_glass_edges_from": {"r2scan": {"electron_barrier_ev": 0.554, "hole_barrier_ev": 2.211}, "hse06": {"electron_barrier_ev": 0.935, "hole_barrier_ev": 2.9}, "dielectric_dependent_pbe0_at_rest": {"electron_barrier_ev": 1.304, "hole_barrier_ev": 3.273}}, "partly_crystallised_but_counted_with_the_rest": {"stacks": "0 of 10", "cells_of_the_glass": "0 of 6"}, "definitions": "The barrier for holes is the channel's valence edge less the insulator's, and that for electrons is the insulator's conduction edge less the channel's. By our own rule, the glass's valence edge passes over one filled level for every 20 anions, which in oxides usually puts it 0.2 to 0.7 eV under the highest, and with nitrogen can put it further. Its conduction edge passes over up to as many empty levels that are spread over fewer than ten atoms.", "run_times": ["r²SCAN and HSE06 on the channel's crystal in our DFT code (8 atoms): 322 s on 16 vCPUs (Intel Xeon).", "melt, quench and vibrations of the glass with PET-MAD, 6 runs (104 atoms): 978 to 2,252 s each on 4 vCPUs (AMD EPYC, Intel Xeon).", "r²SCAN relaxation of the glass in our DFT code, 6 runs (104 atoms): 138 to 628 s each on 16 vCPUs (AMD EPYC, Intel Xeon).", "levels of the glass in our DFT code, once with HSE06 and twice with dielectric-dependent PBE0, 6 runs (104 atoms): 210 to 450 s each on 16 vCPUs (AMD EPYC).", "melt and quench of the insulator on the channel with PET-MAD, 10 runs (230 atoms): 638 to 1,238 s each on 16 vCPUs (AMD EPYC, Intel Xeon).", "r²SCAN relaxation of the stack in our DFT code, 10 runs (230 atoms): 170 to 600 s each on 16 vCPUs (AMD EPYC, Intel Xeon)."]}